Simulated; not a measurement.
{"formula": "Y5Ge3", "space_group": "P6_3/mcm", "property": "core-level shift in X-ray photoemission", "of": {"line": "Ge 3d", "reference": "germanium, in space group 227"}, "method": {"name": "r²SCAN without spin–orbit coupling, with a core electron lifted to the Fermi level on one atom in a supercell of 96 atoms, and the valence electrons relaxed (ΔSCF). Our own script subtracts the reference crystal's result", "program": "VASP 6.6.1, with our DFT code and pydefect 0.10.1 for a charged supercell's images", "known_error": "In our tests on 43 lines of metals it missed the measured shifts by 0.3 eV on average, and Pd's and Pt's in intermetallics were about 0.6 too high."}, "notes": ["The reference is counted from its valence band's top, so the shift is higher than it would be from its Fermi level, by up to its gap. The reference's hole is corrected for its periodic images, and that is subtracted with it.", "A positive shift is a higher binding energy than the reference's. The initial-state part is from the level's depth in the ground state, and the screening part is positive where the hole is screened less well than in the reference. Satellites, vibrations and surfaces are left out.", "The level's depth is from the crystal's own cell, and the screening part from two runs of the supercell with the same settings, with the hole and without. There the hole's atom is a species of its own, and the others may have softer PAW files.", "The reference was calculated at its measured structure."], "values": {"binding_energy_from_the_fermi_level_eV": 28.23, "binding_energy_shift_eV": -1.13, "initial_state_part_eV": -0.96, "screening_part_eV": -0.17, "counted_from": "the Fermi level", "reference_counted_from": "the valence band's top"}, "structure": {"cell": {"a": 8.497, "c": 6.441}, "sites": [["Y", "4d", "1/3", "2/3", 0], ["Y", "6g", 0.2429, 0, 0.25], ["Ge", "6g", 0.607, 0, 0.25]], "relaxed_in": "r²SCAN", "starting_structure": "a calculated one from the Materials Project"}, "ground_state": {"method": "r²SCAN", "program": "our DFT code", "energy_above_hull_meV_per_atom": 0, "magnetic_order": "none"}, "run_times": {"this_property": ["Our DFT code, r²SCAN DFPT permittivity and Born charges with their ground state (2 atoms, 9×9×9 k-mesh, further k-points of its own for the field's response): 6 s on 4 vCPUs (AMD EPYC).", "pydefect, image-charge correction: 3 s on 4 vCPUs (AMD EPYC).", "Its runs, timed or not, include those on its reference."]}}